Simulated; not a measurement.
{"formula": "Ba2LuUO6", "space_group": "I4/m", "property": "Bader charges", "method": {"name": "r²SCAN+U (U = 1 eV on uranium), with Bader's analysis of the density", "program": "our DFT code", "known_error": "In our tests on over 100 crystals, our DFT code's and VASP's mean charges of an element differed by 0.01 e in the median, and by about 0.3 e at most, in perchlorates, where our DFT code's match a calculation with all the electrons."}, "notes": ["A Bader charge is not an oxidation state: in a salt it's usually smaller, and in an alloy it also counts how the atoms share the space.", "Our own script averages the atoms' charges, and gives any maximum of the density on a bond between two like atoms of a non-metal or metalloid to those atoms.", "The values leave out spin–orbit coupling.", "The remaining notes are on the crystal's structure and ground state.", "The ground state's moments on uranium are the spins alone, without the orbital moments that spin–orbit coupling brings. The real moments on uranium, and their order, may be quite different, or they may vanish.", "In our tests on UO₂, CeO₂ and CeF₃, the gap in r²SCAN+U was about 1 to 3 eV too narrow (against the measured gaps in Chen and Kaltsoyannis, J. Phys. Chem. C 126, 11426, 2022; Lukens et al., Chemical Science, 2023; and Itoh et al., Journal of Luminescence, 2009).", "With spin–orbit coupling a gap in r²SCAN+U is usually too narrow, so it needn't be nearer the real one than the gap without.", "r²SCAN+U can choose the wrong magnetic order, or give one to a crystal that really has none."], "caution": "The crystal's structure or ground state is in some doubt; see the notes after the results.", "structure": {"cell": {"a": 6.078, "c": 8.73}, "sites": [["Ba", "4d", 0, 0.5, 0.25], ["Lu", "2a", 0, 0, 0], ["U", "2b", 0, 0, 0.5], ["O", "4e", 0, 0, 0.253], ["O", "8h", 0.2075, 0.2992, 0]], "relaxed_in": "r²SCAN+U (U = 1 eV on uranium)", "starting_structure": "a calculated one from the Alexandria database"}, "values": {"mean_charges_e": {"Ba": 1.58, "Lu": 2.19, "U": 2.76, "O": -1.35}, "mean_basin_volumes_Å3": {"Ba": 23.6, "Lu": 11.6, "U": 14.9, "O": 14.6}}, "ground_state": {"method": "r²SCAN+U", "program": "our DFT code", "energy_above_hull_meV_per_atom": 0, "magnetic_order": "antiferromagnetic", "kind_of_order_is_decided_in_this_method": false}, "notes_on_the_results": {"notes": ["The remaining notes are on the crystal's structure and ground state.", "The magnetic order is undecided, since the lowest states are too close to rank with confidence.", "The gap depends on the order: in r²SCAN+U and on the same k-points, another state, with a net moment of 1.0 μB per formula unit, has a gap that is 0.07 eV narrower."]}, "run_times": {"this_property": ["Our DFT code, r²SCAN+U single point with Bader charges (20 atoms, 108 k-points, spin-polarised): 2.0 min on 16 vCPUs (Intel Xeon)."]}}